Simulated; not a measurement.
{"material": "amorphous Ti₆₅Zr₂₇Si₈ oxide", "nominal_atomic_percent": {"O": 66.67, "Si": 2.67, "Ti": 21.67, "Zr": 9.0}, "how_its_cells_were_made": "The learned potential PET-MAD-S 1.6 cooled 6 melts of about 100 atoms (starting temperature 3100 to 3900 K) at 69 to 86 K/ps, with its pressure corrected to DFT's, to 45% of their starting temperature, and then to 300 K in a few ps. VASP, in r²SCAN+rVV10 without spin, then relaxed each glass's atoms and volume at 0 K. Springs kept the hot anions from pairing. So fast a quench leaves more disorder than a real glass has, and the composition may really crystallise or unmix.", "cell": "Number 3 of 5. One cell's values scatter about the glass's.", "atoms_in_the_cell": {"O": 66, "Si": 3, "Ti": 21, "Zr": 9}, "structure": {"method": "A learned potential's quench, last relaxed in r²SCAN+rVV10 by our DFT code.", "cubic_cell_side_angstrom": 10.423, "positions_angstrom": {"O": [[10.01, 5.5, 6.09], [8.42, 0.19, 6.01], [10.18, 7.96, 3.04], [0.97, 0.02, 2.06], [2.93, 2.4, 1.92], [7.89, 1.76, 3.67], [6.61, 8.3, 3.8], [8.98, 2.26, 1.05], [0.45, 2.35, 3.46], [5.45, 2.86, 3.85], [7.75, 4.16, 4.78], [7.07, 3.83, 9.81], [4.47, 3.39, 9.25], [3.64, 9.93, 6.91], [9.01, 1.95, 8.43], [10.07, 2.86, 6.16], [0.49, 0.3, 6.9], [2.95, 5.04, 0.25], [4.99, 4.44, 1.55], [7.79, 6.76, 5.71], [0.08, 0.1, 4.47], [2.03, 5.7, 8.37], [1.09, 6.71, 1.11], [6.72, 6.21, 0.5], [8.34, 9.81, 3.49], [4.78, 5.98, 8.95], [3.19, 0.57, 9.86], [7.69, 5.11, 7.76], [3.38, 1.27, 4.66], [0.68, 9.62, 9.69], [2.8, 5.29, 3.07], [8.08, 6.45, 2.88], [5.18, 5.89, 6.41], [4.76, 7.0, 1.68], [8.96, 7.52, 0.64], [9.17, 4.95, 0.79], [3.33, 7.45, 10.18], [9.78, 8.36, 6.25], [6.44, 8.77, 1.36], [4.49, 3.4, 6.38], [5.33, 1.92, 1.01], [5.22, 1.14, 8.18], [7.01, 1.02, 9.89], [3.72, 0.0, 1.97], [2.53, 6.44, 5.84], [2.69, 8.14, 2.64], [5.64, 0.16, 3.47], [1.06, 1.94, 10.34], [10.32, 5.23, 3.46], [5.23, 9.21, 9.61], [9.9, 4.34, 8.92], [7.11, 2.85, 7.13], [2.14, 3.68, 4.89], [8.94, 9.94, 1.1], [1.88, 8.34, 7.6], [6.97, 7.4, 8.79], [0.91, 4.01, 1.36], [1.87, 8.99, 4.96], [9.57, 7.18, 8.55], [4.44, 8.16, 4.79], [7.23, 3.84, 2.26], [2.5, 1.73, 7.16], [8.41, 9.56, 8.46], [5.99, 0.83, 5.88], [5.48, 5.78, 3.93], [6.63, 8.78, 6.36]], "Si": [[3.2, 6.02, 9.39], [7.06, 3.13, 3.73], [9.9, 9.93, 5.91]], "Ti": [[6.26, 5.57, 2.17], [1.15, 8.99, 3.27], [8.93, 3.47, 7.47], [5.43, 7.48, 10.17], [7.98, 8.44, 2.25], [2.18, 0.92, 0.98], [5.16, 0.56, 9.91], [9.46, 9.07, 9.98], [9.93, 6.24, 1.84], [7.13, 2.57, 0.58], [3.99, 3.45, 0.53], [1.27, 3.98, 3.13], [4.35, 1.49, 3.12], [3.07, 8.35, 6.04], [6.03, 7.08, 5.26], [7.99, 8.01, 7.41], [10.25, 3.31, 0.07], [2.81, 6.51, 1.65], [4.24, 1.44, 6.46], [6.92, 10.06, 4.81], [8.86, 5.6, 4.7]], "Zr": [[9.46, 0.92, 2.65], [0.72, 6.69, 7.25], [7.34, 0.93, 7.75], [3.72, 4.98, 5.08], [8.3, 5.81, 9.58], [4.77, 8.81, 2.77], [5.74, 4.29, 7.82], [1.17, 1.91, 5.49], [2.02, 10.32, 8.21]]}}, "density": {"method": "The volume that VASP's r²SCAN+rVV10 gave after the learned potential's quench.", "known_error": "It was 4% from the measured density (root mean square) in 45 oxide glasses and dense films.", "g_per_cm3": 4.35}, "thermal_conductivity": {"method": "Calculated by the harmonic theory of Allen and Feldman, in r²SCAN+rVV10 without spin, by our plane-wave PAW DFT code. That relaxed the cell's atoms again at its volume, to 0.003 eV/Å, and found its force constants by perturbation theory, at 500 eV and Γ. They were interpolated to 4×4×4 wavevectors, with the long-ranged forces of the Born charges. A mode's diffusivity sums its couplings to the others by the heat flux, and we gave that sum's delta function a Gaussian's standard deviation of 1.2 meV, which is four spacings of the lower half of the modes. The modes have Bose–Einstein statistics, and the structure is frozen at every temperature. Anharmonicity, the long free paths of sound waves, any electrons' heat and a film's interfaces are left out.", "known_error": "It usually reads low, and it failed its check on films. For about 55 bulk oxide glasses at room temperature, it gave a median 0.8 of the measured value, and 0.65 to 1.1 for eight in ten. About a quarter of those were measured as diffusivities, which we multiplied by our own heat capacities. For 19 oxide and nitride films the median was 0.8 too, but that range was 0.5 to 1.6, and it predicted the changes between one laboratory's films no better than assuming none. In–Zn and In–Ga–Zn oxides read 0.45 to 0.75, and no oxide of Hf or Zr could be checked. Other temperatures are nearly unchecked, and the cold values can be much lower still, as Si₃N₄'s was at 100 K.", "at_300_k_w_per_m_k": 1.16, "along_x_y_and_z_at_300_k_w_per_m_k": [1.24, 1.15, 1.11], "by_temperature_w_per_m_k": {"100 K": 0.514, "150 K": 0.763, "200 K": 0.944, "250 K": 1.07, "300 K": 1.16, "400 K": 1.28, "500 K": 1.34, "600 K": 1.38}}, "dielectric_response": {"method": "Perturbation theory in r²SCAN+rVV10 by our DFT code, on a shifted 2×2×2 mesh, with the ions' part from the harmonic modes at Γ. One soft mode can dominate that part in a cell.", "known_error": "These weren't themselves checked against measurements. In 356 oxide cells both constants were a median 2% above those of a method in VASP, whose static constant erred by about 25% against measured oxides. That one was 1.6 to 1.8 times too high for five of nine films with much La or Zr, and only 0.4 to 0.6 of the four highest measured constants, those of Nb₂O₅, SrTa₂O₆, LaLuO₃ and a bismuth borate.", "electronic_dielectric_constant": 5.16, "static_dielectric_constant": 25.9, "mean_born_charges_e": {"O": -2.56, "Si": 3.68, "Ti": 5.19, "Zr": 5.47}}, "notes_on_the_results": {"remarks": ["One melt gave no relaxation. The relaxation stalled."]}, "run_times": ["r²SCAN+rVV10 relaxation, perturbation theory with a field and Allen–Feldman sums in our DFT code (99 atoms): 471 s on 16 vCPUs (AMD EPYC)."]}